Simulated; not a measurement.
{"formula": "Ba3MgSb2O9", "space_group": "P6_3/mmc", "property": "the electronic and static permittivities, Born charges and optical vibrations at Γ", "method": {"name": "the dielectric response, starting from the crystal as relaxed in HSE06", "program": "our DFT code", "run_in": "HSE06", "by_quantity": ["birefringence: HSE06, of the electrons alone, at long wavelengths; in size", "refractive index: HSE06, of the electrons alone, at long wavelengths"], "in_general": "Perturbation theory gives the electronic permittivity and, except in most magnets, the Born charges. Where it can't take the ground state's functional, another stands in. Harmonic vibrations give the ions' part. Against measurements, r²SCAN's electronic permittivity was typically 5% off (HSE06's 2%), at worst 31% high or 66% low, and the top frequency 3%. Across 120 crystals, r²SCAN's static permittivity was typically 4% off below 20, and 21% above. Our DFT code gives the electrons' response and force constants. A repeat uses VASP. Our own scripts take slopes where runs give only forces or Berry phases, impose symmetry and sum rules, find the modes, and apply Gonze and Lee's formulas.", "caveats": ["Our DFT code calculated the response to a field and the vibrations at Γ by perturbation theory in HSE06, for the relaxed crystal. The force constants come from a coarser k-mesh than usual, and are corrected by the change that r²SCAN shows between the two. The field's k-mesh was a little too coarse. So the response is corrected by two thirds of the change that r²SCAN shows from that mesh to a converged one, since HSE06's electronic permittivity changed by about that share in our tests.", "Those differ slightly, which adds to the error of any difference between the runs, and can by itself fail a check."]}, "values": {"electronic_permittivity": 3.55, "static_permittivity": 19.2, "refractive_index": 1.885, "birefringence": 0.029, "lowest_optical_vibration_at_Γ_in_cm⁻¹": 47, "highest_vibration_at_Γ_without_the_longitudinal_shift_in_cm⁻¹": 781, "highest_vibration_at_Γ_with_the_longitudinal_shift_in_cm⁻¹": 781}, "structure": {"cell": {"a": 5.852, "c": 14.452}, "sites": [["Ba", "2b", 0, 0, 0.25], ["Ba", "4f", "1/3", "2/3", 0.0883], ["Mg", "2a", 0, 0, 0], ["Sb", "4f", "1/3", "2/3", 0.6515], ["O", "6h", 0.5193, 0.0386, 0.25], ["O", "12k", 0.1697, 0.3394, 0.5841]], "relaxed_in": "HSE06", "starting_structure": "a measured one from the Crystallography Open Database"}, "notes_on_the_results": {"notes": ["Our DFT code calculated the response to a field and the vibrations at Γ by perturbation theory in HSE06, for the relaxed crystal. The force constants come from a coarser k-mesh than usual, and are corrected by the change that r²SCAN shows between the two. The field's k-mesh was a little too coarse. So the response is corrected by two thirds of the change that r²SCAN shows from that mesh to a converged one, since HSE06's electronic permittivity changed by about that share in our tests. Uncorrected, its mean is 3.54.", "Electronic permittivity ε∞, with the ions held: 3.52 in the plane of a and b and 3.63 along c, with a mean of 3.55. Well below the gap and above the vibrations, the mean gives a refractive index of 1.885, and the birefringence is 0.029, with the higher index for a field along c.", "Born charges in e, as means over directions: Ba1 +2.71, Ba2 +2.81, Mg +2.57, Sb +4.06 (principal values +3.76, +3.76 and +4.65), O1 −2.08 (principal values −2.38, −2.12 and −1.73), O2 −2.13 (principal values −2.60, −1.90 and −1.89).", "Static permittivity, with the ions free and the cell held: 17.6 in the plane of a and b and 22.5 along c, with a mean of 19.2. Of the 15.7 that the ions add to the mean, 5.47 comes from the vibration at 116 cm⁻¹ (kinetic energy 54% Ba, 23% O and 22% Sb), 4.28 from that at 91 cm⁻¹ (49% Ba, 28% Sb and 22% O) and 1.67 from that at 297 cm⁻¹ (46% O, 41% Mg and 12% Sb). The polar vibrations' mean frequency, weighted by what each adds and taken over inverse squares, is 120 cm⁻¹.", "Optical vibrations at Γ, without the longitudinal shift, run from 47 to 781 cm⁻¹, and number 87. The lowest one's kinetic energy is 58% O, 23% Sb and 19% Ba, and the highest one's 94% O. With the field that a long polar wave brings, the polar vibrations reach 758 cm⁻¹ at most, so the highest frequency is still the 781 of one that isn't polar."]}, "run_times": {"this_calculation": ["Our DFT code, HSE06 DFPT Γ-point phonons with their ground state (30 atoms, 18 k-points): 4.9 min on 32 vCPUs (AMD EPYC).", "Our DFT code, r²SCAN DFPT Γ-point phonons with their ground state, 2 runs (30 atoms): 88 s (18 k-points) and 1.7 min (32 k-points) on 16 vCPUs (Intel Xeon).", "Our DFT code, HSE06 single point (30 atoms, 9 k-points): 8 s on 16 vCPUs (AMD EPYC).", "Our DFT code, HSE06 DFPT permittivity and Born charges with their ground state (30 atoms, 9 k-points): 14 min on 16 vCPUs (Intel Xeon).", "Our DFT code, r²SCAN DFPT permittivity and Born charges with their ground state (30 atoms, 9 k-points): 42 s on 16 vCPUs (AMD EPYC).", "Our DFT code, r²SCAN DFPT permittivity and Born charges with their ground state (30 atoms, 32 k-points, 32-point k-mesh for the density and further k-points of its own for the field's response): 21 s on 16 vCPUs (AMD EPYC).", "Together these used 7.4 vCPU-hours."]}}